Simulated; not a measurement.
{"formula": "ScNi3Si2", "space_group": "P6/mmm", "property": "orbital make-up of the electronic states", "method": {"name": "r²SCAN, with Löwdin's projections of the states", "program": "our DFT code", "known_error": "In our tests on 61 crystals, our DFT code and VASP agreed within 0.05 eV on a centre and 1 point on a share nine times in ten, but another choice of orbitals often changes a share by 10 to 60% of itself, and typically moves a centre by 0.1 eV, or by 0.3 for an early metal's d and 0.7 for a metal's p."}, "notes": ["Our DFT code projects the states on free atoms' orbitals, made orthogonal by Löwdin's method, and our own script averages over energy, so counts and shares are approximate.", "A shell's centre is the mean energy of the middle 80% of its filled states, over all its element's atoms, and its marks are the means around their 10% and 90% points. Its count includes its share of the bonds, so a formally empty shell has one too.", "Energies are from the Fermi level, and states are counted down to −12 eV, or −17 for Sc 3d and Si 3p. A shell may have gaps between its marks, so its centre is a mean and needn't be a level. Weight in a distant band can pull a mark far out, and the centre too.", "Densities of states are of both spins, and are converged to about 5%, except beside narrow peaks and in dips. Those at the Fermi level are averaged over about 0.1 eV, so beside a steep edge they take in its tail.", "The rest of the states lies in shells that aren't named, such as most elements' outer s, or in no orbital, as between the atoms. Most metals' empty p shells aren't projected on, so their neighbours' counts and shares take in part of that weight.", "The d shell of Sc is wide enough to take in part of the neighbours' states, so its weight in the filled states and at the Fermi level can be too high."], "caution": "The crystal's structure or ground state is in some doubt; see the notes after the results.", "structure": {"cell": {"a": 4.962, "c": 3.617}, "sites": [["Sc", "1a", 0, 0, 0], ["Ni", "3g", 0.5, 0, 0.5], ["Si", "2c", "1/3", "2/3", 0]], "relaxed_in": "r²SCAN", "starting_structure": "a calculated one from the Alexandria database"}, "values": {"filled_shells": {"Sc 3d": {"electrons_per_atom": 1.9, "centre_eV": -2.45, "lower_mark_eV": -7.0, "upper_mark_eV": -0.3}, "Ni 3d": {"electrons_per_atom": 8.9, "centre_eV": -2.63, "lower_mark_eV": -4.5, "upper_mark_eV": -1.3}, "Si 3p": {"electrons_per_atom": 3.1, "centre_eV": -4.55, "lower_mark_eV": -7.9, "upper_mark_eV": -1.2}}, "states_at_the_fermi_level_per_eV_per_atom": 0.58, "mean_states_per_eV_per_atom_in_ranges_from_the_fermi_level": {"−1.5 to 0 eV": 0.61, "−0.3 to 0 eV": 0.48, "0 to 0.3 eV": 0.62, "0 to 1.5 eV": 0.51}, "shares_at_the_fermi_level_percent": {"Ni 3d": 51, "Sc 3d": 23, "Si 3p": 18, "the rest": 8}, "states_at_the_fermi_level_per_eV_per_atom_of_its_element": {"Sc 3d": 0.81, "Ni 3d": 0.59, "Si 3p": 0.32}}, "ground_state": {"method": "r²SCAN", "program": "our DFT code", "energy_above_hull_meV_per_atom": 52, "magnetic_order": "ferromagnetic"}, "notes_on_the_results": {"notes": ["Within 1.5 eV of the Fermi level the density of states, per eV and atom and averaged over about 0.1 eV, is highest (1.39) at the lower end of that range. Within 1.5 eV of the Fermi level it is lowest (0.36) at +0.95 eV.", "The remaining notes are on the crystal's structure and ground state.", "Another structure of this formula, one from Alexandria in space group C2/m, lies 46 meV per atom below the crystal.", "DFT often gives a metal weak moments that the real one lacks, so this one's may not be real."]}, "run_times": {"this_property": ["Our DFT code, r²SCAN single point with density of states (6 atoms, 640 k-points, 4,050-point k-mesh for the density of states, spin-polarised): 16 s on 16 vCPUs (AMD EPYC)."]}}